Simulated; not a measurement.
{"formula": "Sc4MgAg", "space_group": "P4/mmm", "property": "electric field gradients and quadrupole couplings", "method": {"name": "r²SCAN", "program": "dft", "known_error": "In our tests on 74 crystals, none a known magnet or with a U, 83 quadrupole couplings lay typically 10% from the measured ones, but small ones can be far off, and in four salts with nearly degenerate d orbitals Fe's Mössbauer splittings were mostly 1.6 to 3 times too large."}, "notes": ["The gradients are for atoms at rest. Vzz is the tensor's principal value of largest size. A coupling is the size of eQVzz/h, for the isotope's tabulated quadrupole moment Q (Stone, IAEA, INDC(NDS)-0833, 2021). A site's number counts its element's sites in the structure's order.", "The gradients are those of the magnetic state, whose order, uneven filling of the orbitals or slight distortion can give a site a gradient or an asymmetry that the structure's symmetry forbids. Where it makes a site's atoms differ, the largest is given. An NQR line leaves out the hyperfine field of that order, which would split it.", "The remaining notes are on the crystal's structure and ground state.", "r²SCAN can give a metal moments that are too large, or that the real one lacks, and can choose the wrong order."], "caution": "Some of these results are doubtful; see the notes after them.", "structure": {"cell": {"a": 3.367, "c": 12.098}, "sites": [["Sc", "2g", 0, 0, 0.3552], ["Sc", "2h", 0.5, 0.5, 0.1745], ["Mg", "1a", 0, 0, 0], ["Ag", "1d", 0.5, 0.5, 0.5]], "relaxed_in": "r²SCAN", "starting_structure": "a calculated one from the Alexandria database"}, "values": {"sites": {"Sc1": {"Vzz_1e21_V_per_m2": -0.19, "asymmetry": 0.0, "Vzz_axis": "along c", "isotope": "45Sc", "quadrupole_coupling_size_MHz": 1.03, "highest_NQR_line_MHz": 0.22}, "Sc2": {"Vzz_1e21_V_per_m2": 0.65, "asymmetry": 0.0, "Vzz_axis": "along c", "isotope": "45Sc", "quadrupole_coupling_size_MHz": 3.48, "highest_NQR_line_MHz": 0.745}, "Mg": {"Vzz_1e21_V_per_m2": -0.28, "asymmetry": 0.0, "isotope": "25Mg", "quadrupole_coupling_size_MHz": 1.33, "highest_NQR_line_MHz": 0.4}, "Ag": {"Vzz_1e21_V_per_m2": -3.29, "asymmetry": 0.0}}}, "ground_state": {"method": "r²SCAN", "program": "dft", "energy_above_hull_meV_per_atom": 20, "magnetic_order": "ferromagnetic", "kind_of_order_is_decided_in_this_method": false}, "notes_on_the_results": {"notes": ["At Mg and Ag, a coarser mesh of k-points may change the gradient by up to a quarter, or by 0.04 × 10²¹ V/m² where it is small.", "The remaining notes are on the crystal's structure and ground state.", "The magnetic order is undecided, since the lowest states are too close to rank with confidence."]}, "run_times": {"this_property": ["r²SCAN single point with electric field gradients, 2 runs (6 atoms, spin-polarised): 34 s (1,350 k-points) and 49 s (2,890 k-points) on 16 vCPUs (AMD EPYC)."]}}